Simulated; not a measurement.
{"formula": "Pb2ZrTiO6", "space_group": "R3m", "property": "a dopant's or impurity's charge states, levels and formation energy", "of": {"defect": "interstitial C"}, "series": ["Guests between the atoms in Pb2ZrTiO6 (R3m)", "C between the atoms in different crystals"], "results": {"r²SCAN": {"method": {"name": "r²SCAN supercell at one k-point, searched from several starting structures in PBEsol, with more supplied afterwards, corrected for its size, and set against HSE06's band edges, with the energies of the states that are stable or nearly so from a larger supercell of 130 atoms", "program": "VASP 6.6.1 for the supercells and the alignment of the band edges, and our DFT code for the host's permittivities, gap in HSE06 and competing phases, with our own scripts for the search, the relaxations and the size correction", "known_error": "As it's run here, against 10 measured levels of interstitials (all in Si or Ge), this method was 0.08 eV off on average, or 7% of the gap (18% at worst), where guessing mid-gap is 27% off. Any that it didn't find in the gap (2) count as at its edge. That passed our mark. The tests of the method as it's run here weren't blind: the calculation, and our rules for which values count, were refined after results on those cases had been seen, though nothing was fitted to them. Formation energies were checked only for 8 interstitial 3d metals in Si, and were 0.43 eV (16%) from measured ones on average, and mostly too low.", "formation_energies": "They are VASP's, all lowered by 0.27 eV, which is our DFT code's difference from it on single points at a charge of +4, each with its own elements. That is because VASP's PAW files here are lighter. At a charge of −2 the shifted energy still lies about 0.24 eV below our DFT code's."}, "values": {"host_band_gap_in_HSE06_eV": 3.88, "stable_charges": [4, -2, -4], "further_charges_may_be_stable": true, "transition_levels": [{"charges": "+4/-2", "above_valence_band_eV": 2.53, "below_conduction_band_eV": 1.35}, {"charges": "-2/-4", "above_valence_band_eV": 3.15, "below_conduction_band_eV": 0.73}], "formation_energy_with_fermi_level_at_valence_band_top_eV": {"+4": -5.67, "+1": 2.48, "0": 4.72, "-1": 7.0, "-2": 9.53, "-4": 15.83}, "formation_energy_with_fermi_level_in_mid_gap_eV": 2.09, "growth_for_these_energies": {"favours_the_defect": "most", "chemical_potentials_from_elements_at_0_K_eV": {"C": -0.09}, "in_equilibrium_with": ["the phases into which the crystal would decompose, in its place", "elemental Pb", "solid PbO from the Materials Project", "solid Pb₂O(CO₃) from the Materials Project"]}}, "bader_charges": {"method": "Bader's partition of r²SCAN's density in our DFT code, on VASP's structures and spins, in units of e. They are usually much smaller than formal charges.", "by_the_cell's_charge": {"+4": {"guest": 2.28, "nearest_neighbours": [{"element": "O", "count": 3, "mean_charge": -1.29}]}, "−2": {"guest": -0.66, "nearest_neighbours": [{"element": "O", "count": 1, "mean_charge": -1.19, "in_the_perfect_crystal": -1.29}]}, "−4": {"guest": -1.67, "nearest_neighbours": [{"element": "Zr", "count": 1, "mean_charge": 2.52, "in_the_perfect_crystal": 2.64}, {"element": "Ti", "count": 1, "mean_charge": 2.11, "in_the_perfect_crystal": 2.35}]}}}, "second_code": {"method": "Our DFT code repeated the stable states in r²SCAN as single points on VASP's structures and spins, with its own PAW files and its own energies of the elements. It then searched each for a lower electronic state, with the spin free and the atoms held. The structures, the band edges, any change in a larger supercell and any hydrogen-like estimate are taken from the first calculation, so those aren't checked.", "levels_above_valence_band": {"(+4/−2)": {"VASP_eV": 2.53, "dft_eV": 2.57, "difference_as_percent_of_the_gap": 1.0}, "(−2/−4)": {"VASP_eV": 3.15, "dft_eV": 3.15, "difference_as_percent_of_the_gap": -0.2}}, "formation_energy_from_the_elements_in_mid_gap": {"dft_eV": 2.0}, "search_by_charge": {"+4": "It found no state more than 0.05 eV lower.", "−2": "It found no state more than 0.05 eV lower.", "−4": "It found no state more than 0.05 eV lower."}}}, "HSE06": {"method": {"name": "HSE06 supercell at one k-point, with the atoms relaxed from where r²SCAN left them after a search in PBEsol, and from the structures that were supplied afterwards, and corrected for its size, with r²SCAN's changes of energy in a larger supercell of 130 atoms", "program": "Our DFT code, after the semilocal runs in VASP 6.6.1, with our own scripts for the search, the relaxations and the size correction", "known_error": "As it's run here, against 9 measured levels of interstitials (all in Si or Ge), this method was 0.13 eV off on average, or 12% of the gap (28% at worst), where guessing mid-gap is 26% off. Any that it didn't find in the gap (2) count as at its edge. That missed our pass mark, since it lacked over a fifth of the levels. It gave no value for 1 more. The tests of the method as it's run here weren't blind: the calculation, and our rules for which values count, were refined after results on those cases had been seen, though nothing was fitted to them."}, "values": {"host_band_gap_eV": 3.92, "stable_charges": [4, -2, -4], "further_charges_may_be_stable": true, "transition_levels": [{"charges": "+4/-2", "above_valence_band_eV": 2.67, "below_conduction_band_eV": 1.25}, {"charges": "-2/-4", "above_valence_band_eV": 3.24, "below_conduction_band_eV": 0.68}]}}, "DD-RSH-CAM": {"method": {"name": "DD-RSH-CAM supercell at one k-point, with the atoms relaxed from where r²SCAN left them after a search in PBEsol, and from the structures that were supplied afterwards, and corrected for its size, with r²SCAN's changes of energy in a larger supercell of 130 atoms", "program": "Our DFT code, after the semilocal runs in VASP 6.6.1, with our own scripts for the search, the relaxations and the size correction", "known_error": "As it's run here, against 9 measured levels of interstitials (all in Si or Ge), this method was 0.23 eV off on average, or 20% of the gap (54% at worst), and mostly too high, where guessing mid-gap is 26% off. Any that it didn't find in the gap (2) count as at its edge. That missed our pass mark, since it lacked over a fifth of the levels. It gave no value for 1 more. The tests of the method as it's run here weren't blind: the calculation, and our rules for which values count, were refined after results on those cases had been seen, though nothing was fitted to them."}, "values": {"host_band_gap_eV": 4.42, "stable_charges": [4, -2, -4], "further_charges_may_be_stable": true, "transition_levels": [{"charges": "+4/-2", "above_valence_band_eV": 3.04, "below_conduction_band_eV": 1.38}, {"charges": "-2/-4", "above_valence_band_eV": 3.52}]}}}, "formation_energy_from_the_elements_in_mid_gap": {"about": "The guest comes from its element at 0 K, and any atom that it replaces returns to its own, so no compound limits their chemical potentials. The Fermi level is in the middle of HSE06's gap, and each method has its own lowest charge there. The elements have r²SCAN's structures and magnetic orders in each method, but for weak moments and moves worth under 0.05 eV, and any change that r²SCAN found in a larger supercell is added in each. Unless it's noted otherwise, the r²SCAN and rev-vdW-DF2 values are VASP's, shifted by our DFT code's difference from it on single points in r²SCAN. The HSE06 value comes from the same code and supercells as its levels, with no dispersion forces. The rev-vdW-DF2 value comes from single points in VASP on r²SCAN's structures and spins, at each charge within 0.5 eV of the lowest in r²SCAN. HSE06's and rev-vdW-DF2's formation energies haven't been checked against measurements. The shift of VASP's values is 0.27 eV downwards.", "r²SCAN": {"program": "VASP, shifted towards our DFT code", "charge": 4, "energy_eV": 2.0}, "HSE06": {"program": "our DFT code", "charge": 4, "energy_eV": 1.62, "by_charge_with_fermi_level_at_valence_band_top_eV": {"+4": -6.21, "−2": 9.82, "−4": 16.3}}, "rev-vdW-DF2": {"program": "VASP, shifted towards our DFT code", "charge": 4, "energy_eV": 2.08}, "agreement": {"on_the_sign": "they agree", "spread_eV": 0.46, "spread_as_percent_of_the_mean_size": 24}}, "explaining_quantities": {"about": "These are for the first supercell, and the charges that came out stable, except those whose energy is only an estimate. Each functional relaxes from the last one's structure, and stops once it's predicted to gain under 8 meV more (16 in r²SCAN, after its first step), so distances may be a few hundredths of an Å off its own minimum, or still the last one's. One k-point can split bonds that should be equal, by as much as 6% for a soft centre in a narrow gap, and so a splitting of that size doesn't show a real distortion. A guest's move off its site may be false too. Orbitals are Kohn–Sham ones at the supercell's one k-point, which misses the band edges, and count from that functional's own valence-band top with no correction for the cell's charge, so they aren't transition levels. The nearest atoms needn't all be bonded.", "host_band_edges_on_r²SCAN's_structure_with_the_mean_potentials_aligned": {"r²SCAN": {"valence_band_top_eV": 0.0, "conduction_band_bottom_eV": 2.99}, "HSE06": {"valence_band_top_eV": -0.43, "conduction_band_bottom_eV": 3.45}}, "host_static_permittivity_in_r²SCAN_principal_values": [30.0, 177.4, 177.4], "r²SCAN": {"moments_and_shares": "within VASP's atomic spheres", "by_charge": {"+4": {"nearest_atoms_Å": {"O": [1.29], "Ti": [2.65]}, "largest_move_of_a_host_atom_Å": 1.02, "the_cell's_moment_μB": 0, "highest_filled_orbital": {"eV": -0.09, "percent_on_the_guest": 0}, "lowest_empty_orbital": {"eV": 3.01, "percent_on_the_guest": 0}}, "-2": {"nearest_atoms_Å": {"O": [1.44], "Ti": [2.01], "Zr": [2.26], "Pb": [2.34]}, "largest_move_of_a_host_atom_Å": 0.88, "the_cell's_moment_μB": 0, "highest_filled_orbital": {"eV": 1.73, "percent_on_the_guest": 22}, "lowest_empty_orbital": {"eV": 3.08, "percent_on_the_guest": 0}}, "-4": {"nearest_atoms_Å": {"Ti": [1.96], "Zr": [2.27], "Pb": [2.42, 2.53]}, "largest_move_of_a_host_atom_Å": 3.02, "the_cell's_moment_μB": 0, "highest_filled_orbital": {"eV": 0.88, "percent_on_the_guest": 27}, "lowest_empty_orbital": {"eV": 3.09, "percent_on_the_guest": 0}}}}, "HSE06": {"moments_and_shares": "Hirshfeld's and Voronoi's, in our DFT code", "by_charge": {"+4": {"nearest_atoms_Å": {"O": [1.27, 1.28, 1.29], "Ti": [2.65]}, "largest_move_of_a_host_atom_Å": 1.03, "the_cell's_moment_μB": 0, "highest_filled_orbital": {"eV": -0.06, "percent_on_the_guest": 0}, "lowest_empty_orbital": {"eV": 3.98, "percent_on_the_guest": 0}}, "-2": {"nearest_atoms_Å": {"O": [1.42], "Ti": [1.98], "Zr": [2.27], "Pb": [2.33]}, "the_cell's_moment_μB": 0, "highest_filled_orbital": {"eV": 1.83, "percent_on_the_guest": 32}, "lowest_empty_orbital": {"eV": 4.04, "percent_on_the_guest": 0}}, "-4": {"nearest_atoms_Å": {"Ti": [1.95], "Zr": [2.31], "Pb": [2.4, 2.48]}, "largest_move_of_a_host_atom_Å": 3.01, "the_cell's_moment_μB": 0, "highest_filled_orbital": {"eV": 0.92, "percent_on_the_guest": 40}, "lowest_empty_orbital": {"eV": 4.04, "percent_on_the_guest": 1}}}}, "DD-RSH-CAM": {"moments_and_shares": "Hirshfeld's and Voronoi's, in our DFT code", "by_charge": {"+4": {"nearest_atoms_Å": {"O": [1.26, 1.27, 1.27], "Ti": [2.62]}, "largest_move_of_a_host_atom_Å": 1.07, "the_cell's_moment_μB": 0, "highest_filled_orbital": {"eV": -0.04, "percent_on_the_guest": 1}, "lowest_empty_orbital": {"eV": 4.66, "percent_on_the_guest": 0}}, "-2": {"nearest_atoms_Å": {"O": [1.4], "Ti": [1.98], "Zr": [2.26], "Pb": [2.33]}, "largest_move_of_a_host_atom_Å": 0.9, "the_cell's_moment_μB": 0, "highest_filled_orbital": {"eV": 1.97, "percent_on_the_guest": 32}, "lowest_empty_orbital": {"eV": 4.72, "percent_on_the_guest": 0}}, "-4": {"nearest_atoms_Å": {"Ti": [1.97], "Zr": [2.33], "Pb": [2.4, 2.45]}, "largest_move_of_a_host_atom_Å": 3.01, "the_cell's_moment_μB": 0, "highest_filled_orbital": {"eV": 1.04, "percent_on_the_guest": 41}, "lowest_empty_orbital": {"eV": 4.71, "percent_on_the_guest": 1}}}}}, "structure": {"host": {"relaxed_in": "r²SCAN", "relaxed_by": "our DFT code", "cell": {"a": 5.734, "c": 14.243}, "sites": [["Pb", "3a", 0, 0, 0], ["Pb", "3a", 0, 0, 0.4975], ["Zr", "3a", 0, 0, 0.7297], ["Ti", "3a", 0, 0, 0.2297], ["O", "9b", 0.1667, 0.8333, 0.2936], ["O", "9b", 0.1768, 0.8232, 0.7988]], "starting_structure": "a calculated one from the Materials Project"}, "defect_in_r²SCAN": {"supercell_vectors_Å": [[5.734, -6.621, -4.748], [-2.867, 8.276, -4.748], [5.734, 6.621, 4.748]], "the_16_nearest_atoms_from_the_guest_by_charge_Å": {"+4": [["O", -0.81, 0.94, -0.33], ["O", 0.0, -1.07, -0.74], ["O", 0.83, 0.0, 1.0], ["Ti", 1.59, -2.08, 0.39], ["Zr", -1.63, -0.27, -2.14], ["Pb", 1.85, 1.82, -0.87], ["Pb", -1.7, -0.35, 2.13], ["O", 2.75, -1.1, -0.81], ["O", 0.06, -2.74, 1.49], ["O", -0.05, 2.64, 1.75], ["O", 0.0, 0.59, -3.18], ["O", -2.97, -1.05, -0.8], ["Zr", 1.4, 1.52, 2.8], ["Ti", -1.4, 3.18, 0.56], ["Pb", 1.56, -1.61, -3.07], ["O", -2.83, 2.16, 1.42]], "-2": [["O", 0.04, 1.18, 0.82], ["Ti", -1.22, 1.39, -0.78], ["Zr", 1.58, -0.28, 1.6], ["Pb", 1.6, -0.25, -1.69], ["Pb", -1.25, -1.89, 0.64], ["O", -1.53, -0.13, -2.24], ["O", 1.99, -2.02, 0.34], ["O", 0.19, 2.12, -1.98], ["O", -2.85, 0.76, 0.19], ["O", 0.24, -1.24, 2.74], ["O", 2.99, 0.71, 0.21], ["O", 0.35, -2.56, -1.89], ["O", -1.47, 3.21, 0.15], ["Pb", 1.77, 3.05, 0.73], ["O", 1.86, 1.46, 2.75], ["Pb", -1.37, 1.39, 3.07]], "-4": [["Ti", -1.16, 0.97, -1.25], ["Zr", 1.5, -0.9, 1.46], ["Pb", -1.22, -2.07, 0.24], ["Pb", 1.37, -0.94, -1.91], ["Pb", 1.34, 2.21, 0.37], ["O", 0.05, 2.53, -1.54], ["O", 2.97, -0.03, 0.15], ["O", 0.0, 0.69, -2.9], ["O", -1.77, -0.91, -2.23], ["O", 1.43, -2.65, 0.15], ["O", -3.03, 0.05, -0.03], ["O", -0.05, -1.81, 2.45], ["O", -1.82, 2.52, 0.05], ["Pb", -1.19, 0.76, 2.77], ["O", 1.37, 0.72, 2.71], ["O", 0.02, 3.06, 2.39]]}}}, "notes": {"on all the methods": ["Charges from +4 to −4 were calculated, in a supercell of 60 atoms whose images lie 10.0 Å apart. There, at one mean-value k-point, away from Γ, VASP relaxed 131 defect structures with PBEsol, and then, with r²SCAN, the best at each charge that the defect held. A relaxation stops, often at its first step in the second functional, once it is predicted to gain under 4 meV more in the first or 8 meV in the second (16 after its first step), and that gain is counted. One that runs out of steps may have up to 50 meV left. The size correction (after Kumagai and Oba) uses a static permittivity of 30 to 177 by axis. Of the structures in PBEsol, 60 began from random places, at charges of +4, +2, 0, −1 and −2, and eight of these came to no usable end. Where PBEsol left other forms near the best there, the lowest few were relaxed in r²SCAN too. Last, 13 in PBEsol began from the best structure of a nearby charge. That stage found no clearly lower state that is counted. Since the first supercell's size can decide between close structures, two more of them, at charges of +4 and +2, were relaxed in r²SCAN in a larger one too. No clearly lower state came of that. After all that, two more structures were supplied, since other runs of ours suggested a lower state or a further stable charge. At −3 and −4 there were two that we had reached by relaxations, at this charge or others, from a starting structure with the guest in a host atom's place and that atom beside it. Each was relaxed in r²SCAN in the first supercell and, if it was sound there, in the larger one, which decides. At −3 and −4 it gave the only state that the defect holds by itself in r²SCAN. This study's search in PBEsol hadn't reached −3 and −4. Each form that we had reached so was also tried in PBEsol at any nearby charge where it seemed promising, and only the best were supplied.", "But for what was supplied, only its likeliest places and some random ones were calculated, so a lower one may have been missed.", "A guest that takes a host atom's site, and leaves that atom between the others, can count as this defect too, but the search often misses such forms. The values aren't compared with those of the two as separate defects, which may cost less.", "At a charge of −4 it has in effect taken one O's site in the first supercell, so the atom without a site is the host's.", "Only the nearest neighbours are listed, so longer bonds may be left out.", "Every value leaves out spin–orbit coupling, which in r²SCAN narrows the host's gap by 0.03 eV (1%).", "The host was relaxed with its symmetry kept. On a coarser k-mesh that both codes took, VASP's gap with the supercell's PAW files differs from our DFT code's in HSE06 by −0.056 eV (−1.4%), and in DD-RSH-CAM by +0.013 eV (+0.3%). The conduction-band bottom is set by our DFT code's gap, so depths below it from VASP's cells would change by as much against VASP's own.", "DD-RSH-CAM's share of exact exchange comes from the electronic permittivity in r²SCAN, and wasn't made self-consistent. Fitted to the screening in the random-phase approximation on r²SCAN's bands, its inverse range is 1.40 Å⁻¹.", "The search can still miss a lower structure. In 91 settled defects of a random sample, twelve further random starting structures at each charge that they held lowered the least energy at some Fermi level by over 0.1 eV in 11, in r²SCAN's first supercell. The median of those falls was 0.4 eV (17% of the gap), and the largest 1.9 eV. Counting unstable charges too, 27 of 424 states fell by over 0.1 eV. This record's values include no such further random structures.", "To scale any error here, 0.1 eV is 2.6% of this crystal's gap in HSE06. The tests and other runs of ours that the methods' notes cite mostly used earlier builds of the programs."], "on r²SCAN": ["Aligned by the mean electrostatic potential, HSE06's valence-band top lies 0.43 eV below r²SCAN's, and its conduction-band bottom 0.46 eV above r²SCAN's, whose gap is 2.99 eV with the supercell's settings. Unless it is said below, a deep level stays put while those edges move, so its depth changes by that edge's shift.", "With r²SCAN, VASP also relaxed the states that are stable or nearly so in a larger supercell, of 130 atoms whose images lie 12.8 Å apart, and corrected them likewise. That changed their energies by +0.04 eV at +4, −0.09 eV at +3, +0.10 eV at +2, +0.05 eV at +1, +0.12 eV at 0, +0.01 eV at −1, −0.07 eV at −2, +0.19 eV at −3 and +0.10 eV at −4. The results include those changes, while the structures and the relaxation that follows a capture are the first cell's. Any other charge takes the change of the nearest one that was repeated. Counting from the valence-band top, the first cell alone gave (+4/−1) at 2.54 eV; (−1/−2) at 2.61 eV; (−2/−4) at 3.07 eV.", "The level (+4/−2) takes more than one electron at once (negative U), and there the charge +3 lies 0.63 eV higher with its electron self-trapped (and its self-interaction taken out), +2 lies 0.13 eV higher, +1 lies 0.55 eV higher, 0 lies 0.26 eV higher and −1 lies 0.00 eV higher. The level (−2/−4) takes more than one electron at once (negative U), and there the charge −3 lies 1.39 eV higher.", "At a charge of +4, it has 3 O at 1.29 Å, and one O atom has moved 1.0 Å towards it. At a charge of −2, it has 1 O at 1.44 Å, and one O atom has moved 0.9 Å away from it.", "At a charge of +2 it or the atoms near it can rearrange, but the best such structure that was found misses being stable by 0.13 eV where it comes nearest: it has 2 O at 1.31 Å, and one O atom has moved 0.8 Å towards it.", "These energies put the crystal 31 meV per atom above its competing phases of other formulas, so it is taken as level with them, which narrows the chemical potentials' range or fixes them. From its element at 0 K, whatever else that would form, it costs 0.09 eV less.", "Of that relaxation, 0.29 eV is the correction for the cell's size, mostly for the ions' polarisation beyond it. The motion and its forces are only those within the cell. By the forces that set off that motion, the phonons' mean energy is 60 meV. That makes the band 0.51 eV wide at half its height in the cold, and 0.56 eV at 300 K. The two states' parabolas cross 1.0 eV up, which is the classical barrier to capture without light. Any error in HSE06's gap passes into these energies. That isn't among the levels above, since the state at a charge of −1 misses being stable by 0.00 eV where it comes nearest. In that state, with one unpaired electron and 56% of the atoms' spin on one C and one O, it has 1 O at 1.36 Å, and one O atom has moved 0.8 Å away from it. Stiff modes rule the phonons' mean energy, and far softer ones the atoms' motion, so that Huang–Rhys factor can't be trusted. In our tests of an earlier version of this method in GaN, emission peaks were 0.15 to 0.9 eV too low, or 4 to 26% of its gap.", "At a charge of +4 and +2 at least one starting structure didn't settle, or moved atoms too far out for this cell, and is left out. The study stops at a charge of −4, though the defect may have room for more electrons. So a level may be missing, and the formation energy too high where the Fermi level is high.", "With the Fermi level at the valence-band top, the formation energy is −2.50 eV at a charge of +3 and 14.07 eV at −3. By these runs those charges are never stable.", "O₂ is taken as no richer than at 1000 K and 1 bar, and all else is at 0 K. With the Fermi level less than 1.42 eV above the valence-band top its energy is below zero, so it would form until it had pushed the Fermi level back.", "In such a compound of Pb and Ti, HSE06's gap may be too wide as well as too narrow, and the levels' depths err with it. The edges' error also passes into the formation energies of charged states, and of those with a shallow or localised carrier.", "The chemical potentials rest on energies at 0 K in r²SCAN, by our DFT code, of the elements, the host and any competing phases, each relaxed within its symmetry and searched for lower magnetic states in small cells. Those phases were picked from lists of known and predicted crystals by earlier calculations and learned potentials' estimates, so one may have been missed. Unmeasured cells that seem to be only the host with a little of the guest weren't counted."], "on HSE06": ["Our DFT code then relaxed the perfect cell and ten of the defect's structures in HSE06, on the same lattice. The perfect cell's atoms moved by up to 0.04 Å, which gained 0.07 eV, and the defect's structures were given the same moves beforehand. The valence-band top and the gap of 3.92 eV are HSE06's by our DFT code for the crystal's own cell, whose atoms were relaxed likewise, but on a k-mesh and with its symmetry kept. That widened the gap by 0.04 eV.", "At each structure's end our DFT code searched for a lower electronic state, with the net spin free. The atoms were held in that search, so it can miss a state that is lower only once they have moved. For the states that count it found none more than 0.03 eV lower.", "Last, this hybrid relaxed the defect straight from each supplied structure. At −3 and −4 that gave the state that counts, whose gain on relaxing is from there.", "With r²SCAN, VASP also relaxed the states that are stable or nearly so in a larger supercell, of 130 atoms whose images lie 12.8 Å apart, and corrected them likewise. That changed their energies by +0.04 eV at +4, −0.09 eV at +3, +0.10 eV at +2, +0.05 eV at +1, +0.12 eV at 0, +0.01 eV at −1, −0.07 eV at −2, +0.19 eV at −3 and +0.10 eV at −4. HSE06 wasn't run in that cell, and its energies at those charges are given the same changes. Any other charge takes the change of the nearest one that was repeated.", "As the Fermi level rises through the gap, the defect's charge goes from +4 to −2, then −4. (+4/−2) lies 2.67 eV above the valence-band top and 1.25 eV below the conduction-band bottom. It takes more than one electron at once (negative U), and there the charge +3 lies 0.31 eV higher, +2 lies 0.27 eV higher, +1 lies 0.76 eV higher, 0 lies 0.43 eV higher and −1 lies 0.13 eV higher. (−2/−4) lies 3.24 eV above the valence-band top and 0.68 eV below the conduction-band bottom. It takes more than one electron at once (negative U), and there the charge −3 lies 1.55 eV higher.", "At a charge of +4, it has 3 O at 1.28 Å, and 2 O atoms have moved 0.8 to 1.0 Å towards it. At a charge of −2, it has 1 O at 1.42 Å, and one O atom has moved 0.9 Å away from it. At a charge of −4, it has 1 Ti at 1.95 Å and 1 Zr at 2.31 Å, and one O atom has moved 3.0 Å away from it.", "At a charge of +2 it can rearrange, but the best such structure that was found misses being stable by 0.27 eV where it comes nearest: it has 2 O at 1.30 Å, and one O atom has moved 0.8 Å towards it.", "The defect's own relaxation in HSE06 gained 0.10 eV at +4, 0.10 eV at +3, 0.10 eV at +2, 0.08 eV at +1, 0.07 eV at 0, 0.06 eV at −1, 0.07 eV at −2, 0.07 eV at −3 and 0.07 eV at −4.", "The following capture's numbers are only for information, and aren't settled, since one of its two states isn't counted as stable. At a charge of −2 the defect can capture a hole from the valence-band top, which frees 2.54 eV. The atoms then move, by 5.4 amu^½ Å in mass-weighted distance, and give 0.83 eV to phonons, so the emission peaks at 1.71 eV. Of that relaxation, 0.30 eV is the correction for the cell's size, mostly for the ions' polarisation beyond it. The motion and its forces are only those within the cell. By the forces that set off that motion, the phonons' mean energy is 68 meV, and so the Huang–Rhys factor is 12. That makes the band 0.56 eV wide at half its height in the cold, and 0.60 eV at 300 K. The two states' parabolas cross 0.89 eV up, which is the classical barrier to capture without light. Any error in HSE06's gap passes into these energies. This capture is at the level (−1/−2), 2.54 eV above the valence-band top and 1.38 eV below the conduction-band bottom. That isn't among the levels above, since the state at a charge of −1 misses being stable by 0.13 eV where it comes nearest. In that state, with one unpaired electron and 55% of the atoms' spin on one C and one O, it has 1 O at 1.35 Å, and one O atom has moved 0.8 Å away from it.", "At a charge of +4 and +2 at least one starting structure didn't settle, or moved atoms too far out for this cell, and is left out. The study stops at a charge of −4, though the defect may have room for more electrons. So a level may be missing where the Fermi level is high.", "In such a compound of Pb and Ti, HSE06's gap may be too wide as well as too narrow, and the levels' depths err with it."], "on DD-RSH-CAM": ["Our DFT code then relaxed the perfect cell and ten of the defect's structures in DD-RSH-CAM, on the same lattice. The perfect cell's atoms moved by up to 0.06 Å, which gained 0.17 eV, and the defect's structures were given the same moves beforehand. The valence-band top and the gap of 4.42 eV are DD-RSH-CAM's by our DFT code for the crystal's own cell, whose atoms were relaxed likewise, but on a k-mesh and with its symmetry kept. That widened the gap by 0.05 eV. DD-RSH-CAM's share of exact exchange falls from 100% at short range to 16% at long range, which is the inverse of the crystal's electronic permittivity, and is half way between at 0.3 Å. Where a band edge is made of d levels whose shell isn't full, DD-RSH-CAM's gap can be far too wide: by 1 to 3 eV in the monoxides from MnO to NiO (Liu et al., 2020, J. Phys.: Condens. Matter 32, 015502). In our tests it is 0.7 eV too wide in TiO₂, whose shell is empty, and in LiCoO₂, whose cobalt has no moment, it is 6.5 eV where HSE06 gives 4.2.", "At each structure's end our DFT code searched for a lower electronic state, with the net spin free. The atoms were held in that search, so it can miss a state that is lower only once they have moved. For the states that count it found none more than 0.03 eV lower.", "Last, this hybrid relaxed the defect straight from each supplied structure. At −3 and −4 that gave the state that counts, whose gain on relaxing is from there.", "With r²SCAN, VASP also relaxed the states that are stable or nearly so in a larger supercell, of 130 atoms whose images lie 12.8 Å apart, and corrected them likewise. That changed their energies by +0.04 eV at +4, −0.09 eV at +3, +0.10 eV at +2, +0.05 eV at +1, +0.12 eV at 0, +0.01 eV at −1, −0.07 eV at −2, +0.19 eV at −3 and +0.10 eV at −4. DD-RSH-CAM wasn't run in that cell, and its energies at those charges are given the same changes. Any other charge takes the change of the nearest one that was repeated.", "As the Fermi level rises through the gap, the defect's charge goes from +4 to −2, then −4. (+4/−2) lies 3.04 eV above the valence-band top and 1.38 eV below the conduction-band bottom. It takes more than one electron at once (negative U), and there the charge +3 lies 0.03 eV higher, +2 lies 0.30 eV higher, +1 lies 0.83 eV higher, 0 lies 0.45 eV higher and −1 lies 0.13 eV higher. (−2/−4) lies 3.52 eV above the valence-band top and 0.89 eV below the conduction-band bottom. It takes more than one electron at once (negative U), and there the charge −3 lies 1.51 eV higher.", "That puts (+4/−2) 1.35 eV and (−2/−4) 0.73 eV below HSE06's conduction-band bottom.", "At a charge of +4, it has 3 O at 1.27 Å, and 2 O atoms have moved 0.8 to 1.1 Å towards it. At a charge of −2, it has 1 O at 1.40 Å, and one O atom has moved 0.9 Å away from it. At a charge of −4, it has 1 Ti at 1.97 Å, 1 Zr at 2.33 Å and 1 Pb at 2.40 Å, and one O atom has moved 3.0 Å away from it.", "At a charge of +2 it can rearrange, but the best such structure that was found misses being stable by 0.30 eV where it comes nearest: it has 2 O at 1.28 Å, and one O atom has moved 0.9 Å towards it.", "The defect's own relaxation in DD-RSH-CAM gained 0.29 eV at +4, 0.29 eV at +3, 0.23 eV at +2, 0.19 eV at +1, 0.15 eV at 0, 0.13 eV at −1, 0.15 eV at −2, 0.19 eV at −3 and 0.18 eV at −4.", "The following capture's numbers are only for information, and aren't settled, since one of its two states isn't counted as stable. At a charge of −2 the defect can capture a hole from the valence-band top, which frees 2.91 eV. The atoms then move, by 5.5 amu^½ Å in mass-weighted distance, and give 0.84 eV to phonons, so the emission peaks at 2.07 eV. Of that relaxation, 0.31 eV is the correction for the cell's size, mostly for the ions' polarisation beyond it. The motion and its forces are only those within the cell. By the forces that set off that motion, the phonons' mean energy is 68 meV, and so the Huang–Rhys factor is 12. That makes the band 0.56 eV wide at half its height in the cold, and 0.60 eV at 300 K. The two states' parabolas cross 1.3 eV up, which is the classical barrier to capture without light. Any error in DD-RSH-CAM's gap passes into these energies. This capture is at the level (−1/−2), 2.91 eV above the valence-band top and 1.51 eV below the conduction-band bottom. That isn't among the levels above, since the state at a charge of −1 misses being stable by 0.13 eV where it comes nearest. In that state, with one unpaired electron and 57% of the atoms' spin on one C and one O, it has 1 O at 1.32 Å, and one O atom has moved 0.8 Å away from it.", "At a charge of +4 and +2 at least one starting structure didn't settle, or moved atoms too far out for this cell, and is left out. The study stops at a charge of −4, though the defect may have room for more electrons. So a level may be missing where the Fermi level is high."]}, "run_times": ["HSE06 single point, with a search for lower states, in our DFT code, 2 runs (60 to 61 atoms): 398 to 925 s each on 8 vCPUs (Intel Xeon).", "HSE06 relaxation, with a search for lower states, in our DFT code, 9 runs (60 to 61 atoms): 254 to 1,684 s each on 8 vCPUs (AMD EPYC, Intel Xeon).", "HSE06 band edges of the host in our DFT code (10 atoms): 26 s on 16 vCPUs (AMD EPYC).", "HSE06 relaxation of the host's own cell in our DFT code (10 atoms): 149 s on 8 vCPUs (Intel Xeon).", "HSE06 band edges of the host in our DFT code (10 atoms): 80 s on 8 vCPUs (Intel Xeon).", "DD-RSH-CAM single point, with a search for lower states, in our DFT code, 2 runs (60 to 61 atoms): 421 to 566 s each on 8 vCPUs (AMD EPYC, Intel Xeon).", "DD-RSH-CAM relaxation, with a search for lower states, in our DFT code, 10 runs (60 to 61 atoms): 706 to 4,975 s each on 8 vCPUs (AMD EPYC, Intel Xeon).", "DD-RSH-CAM band edges of the host in our DFT code (10 atoms): 46 s on 16 vCPUs (AMD EPYC).", "DD-RSH-CAM relaxation of the host's own cell in our DFT code (10 atoms): 126 s on 8 vCPUs (AMD EPYC).", "DD-RSH-CAM band edges of the host in our DFT code (10 atoms): 94 s on 8 vCPUs (AMD EPYC).", "HSE06 relaxation, with a search for lower states, in our DFT code, 2 runs (61 atoms): 19 to 24 s each on one H100.", "DD-RSH-CAM relaxation, with a search for lower states, in our DFT code, 2 runs (61 atoms): 32 to 41 s each on one H100.", "HSE06 single point of a reference in our DFT code (4 atoms): 24 s on 8 vCPUs (AMD EPYC).", "r²SCAN single point, with a search for lower states, in our DFT code, 4 runs (60 to 61 atoms): 32 to 137 s each on 8 vCPUs (AMD EPYC, Intel Xeon).", "r²SCAN single point of a reference in our DFT code (4 atoms): 4 s on 8 vCPUs (AMD EPYC)."]}